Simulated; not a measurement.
{"title": "GaCl₃(g) + H* → GaCl₂* + HCl(g), at a surface N atom on H-covered GaN(000-1)", "sort": "exchange with a surface group", "process": "epitaxy on GaN from the vapour, or its doping, pretreatment or contamination", "equation": "GaCl₃(g) + H* → GaCl₂* + HCl(g)", "surface": "H-covered GaN(000-1): the face that ends in N. Three top atoms in four bear H. The site is a surface N atom. In the equation, * marks a group on the surface.", "molecules": ["gallium trichloride"], "series": [{"series": "exchange with a surface group, as the reaction changes (crystal: GaN; face: (000-1); cover of the other sites: H; at a surface N atom, with one top atom in four uncovered)", "what_changes": "the reaction", "here": "GaCl₃(g) + H* → GaCl₂* + HCl(g)"}, {"series": "exchange with a surface group, as the face changes (reaction: GaCl₃(g) + H* → GaCl₂* + HCl(g); crystal: GaN; cover of the other sites: H)", "what_changes": "the face", "here": "(000-1), at a surface N atom, with one top atom in four uncovered"}, {"series": "exchange with a surface group, as the crystal changes (reaction: GaCl₃(g) + H* → GaCl₂* + HCl(g); face: (000-1); cover of the other sites: H; at a surface N atom, with one top atom in four uncovered)", "what_changes": "the crystal", "here": "GaN"}], "method": {"slab": "The slab has 8 atomic layers, and was built at the bulk's r²SCAN+rVV10 lattice constants. Its lowest two layers are held, as is the underside's ending of H on three dangling bonds in four and NH₃ on the fourth. The top's reconstruction and cover were chosen, and weren't tested against others. For this record DFT relaxed all but the 45 held atoms of the slab's 126 (Ga₄₈N₅₁H₂₇), in a periodic cell of 11.01 by 11.01 Å at 120° (1.05 nm²) that is 27.5 Å high.", "dft": "Plane-wave PAW DFT in our DFT code, with a cutoff of 510 eV (around which the plane waves fade out), a 2×2 mesh of k-points shifted from Γ by 0.5 and 0.5 of a step, Gaussian smearing of 0.02 eV and a dipole correction. Each gas is one molecule in a box, at the same cutoff. Structures were converged on r²SCAN+rVV10's own forces, to 0.03 eV/Å unless a doubt says otherwise, by our optimiser, in which a learned potential only chooses the next point. Each energy is then a single point with a search for lower electronic states, magnetic ones included. The values in HSE06-D3(BJ), rev-vdW-DF2, RPBE and ωB97M-V are such single points on r²SCAN+rVV10's structures, and not those methods' own minima or saddles. RPBE has no dispersion term, so can put a state that dispersion binds, as it does a large adsorbed molecule, far too high.", "search": "Paths were searched with the potential PET-MAD (PET-MAD-S 1.6, learned from r²SCAN without spin), with D3(BJ) added. From 1 choice of reacting atoms it relaxed 240 poses with the bonds half made, tried to climb from 4 of them to saddles, and drove the bonds from 78 other starts, and found 0 paths. A path, or another reaction altogether, may exist.", "zero_point_terms": "They are harmonic, from the vibrations of 9 atoms at and around the reacting bonds, with all the others held. Each is for r²SCAN+rVV10's own states, and needn't suit a method whose value is between others."}, "known_errors": ["This sort of step hasn't been checked against measurements. Where 17 of our saddles' energies from the gas were set against experiments, mostly for small molecules on silicon and metals, r²SCAN+rVV10 was off by 0.38 eV on average (70% of their mean size), and too low in 16. On the same structures the error was 0.30 eV (55%) in rev-vdW-DF2, 0.28 eV (51%) in RPBE.", "In 94 random steps of this kind, a second search with two to four times the tries found a path more than 0.1 eV lower, or one with no barrier, in 6, where barriers averaged 1.0 eV. Six slower ones hadn't ended, and neither search can find a mechanism that wasn't among its routes.", "On our structures, mostly of non-metals, VASP's single points repeated 133 of r²SCAN+rVV10's barriers to 0.008 eV on average (1% of their mean size), and 159 reaction energies to 0.012 eV (1%). A finer k-mesh moved such values by under 0.01 eV on average (under 1%), and by 0.17 eV at most.", "Energies are electronic ones, extrapolated to no smearing, with no zero-point, thermal or entropy terms and no spin–orbit coupling. They hold for this slab and coverage, and the slab's size wasn't varied for this case."], "reacting_bonds": {"where_the_product's_search_began": "the molecule's Cl atom bonds to the surface group's H atom, and the rest of the molecule stays on the surface", "bonds_to_form": ["Cl128–H125"], "bonds_to_break": ["N5–H125"], "pairs_that_the_search_drew_together": ["Ga127–N5"], "bonds_free_to_break_or_stay": ["Ga127–Cl128"]}, "outcome": "No path for this step was found, so the barrier is unknown. One search ended thus: “The search with the potential found no path.” The product is the lowest that a separate search with the potential found, relaxed by DFT.", "values": [{"quantity": "barrier", "definition": "No path was found.", "eV": null}, {"quantity": "reaction energy", "definition": "The energy of the products apart less that of the reactants apart. It's negative where the step releases energy.", "eV": {"r²SCAN+rVV10": -0.24, "HSE06-D3(BJ)": -0.45, "rev-vdW-DF2": -0.18, "RPBE": 0.42, "ωB97M-V": -0.26}, "agreement": "The slab's 4 methods with dispersion agree on the sign, and span 0.27 eV, or 112% of r²SCAN+rVV10's value. RPBE, without dispersion, has the opposite sign to r²SCAN+rVV10.", "zero_point_term_to_add_eV": {"r²SCAN+rVV10": -0.14}}], "states": {"about": "All of these are r²SCAN+rVV10's, unless a key names another method. An atom's number is its place in the cell, and a bonded neighbour is any atom within about 1.3 times the sum of the covalent radii, which at a saddle can be a mere contact. Stiff vibrations are the harmonic ones above 1300 cm⁻¹, of the atoms around the reacting bonds alone. A slab's gap and edges are those of the whole thin slab at its k-points, surface states and underside included, so they aren't the material's own. Those points omit Γ, so they can overstate even the slab's gap, and serve only to compare states. Where a molecule has no bound empty level, its LUMO is a state of its box. The dipole is the whole cell's, and is positive where its positive end is on top.", "in_order": [{"state": "the surface before the step", "is": "a minimum", "lengths_Å": {"N5–H125": 1.02}, "stiff_vibrations_per_cm": [3454], "bonded_neighbours_Å": {"N5": "H125 1.02, Ga18 1.94, Ga15 1.96, Ga19 1.96", "H125": "N5 1.02"}, "bader_charges_e": {"N5": -1.47, "H125": 0.35}, "gap_eV": {"r²SCAN+rVV10": 3.11, "HSE06-D3(BJ)": 3.84}, "band_edges_from_the_vacuum_eV": {"r²SCAN+rVV10": {"highest_filled": -4.45, "lowest_empty": -1.34}, "HSE06-D3(BJ)": {"highest_filled": -4.94, "lowest_empty": -1.1}}, "dipole_e_Å": 0.14}, {"state": "the arriving gas", "is": "a molecule of GaCl₃", "lengths_Å": {"Ga127–Cl128": 2.1}, "bonded_neighbours_Å": {"Ga127": "Cl128 2.10, Cl129 2.10, Cl130 2.10", "Cl128": "Ga127 2.10"}, "bader_charges_e": {"Ga127": 1.61, "Cl128": -0.54}, "homo_lumo_gap_eV": {"r²SCAN+rVV10": 5.66, "HSE06-D3(BJ)": 6.6}}, {"state": "the surface after the step", "is": "a minimum", "lengths_Å": {"Ga127–N5": 2.01}, "bonded_neighbours_Å": {"N5": "Ga18 1.94, Ga19 1.95, Ga15 2.00, Ga127 2.01", "Ga127": "N5 2.01, N10 2.02, Cl130 2.19, Cl129 2.20"}, "bader_charges_e": {"N5": -1.64, "Ga127": 1.64}, "gap_eV": {"r²SCAN+rVV10": 3.01, "HSE06-D3(BJ)": 3.87}, "band_edges_from_the_vacuum_eV": {"r²SCAN+rVV10": {"highest_filled": -5.77, "lowest_empty": -2.77}, "HSE06-D3(BJ)": {"highest_filled": -6.31, "lowest_empty": -2.44}}, "dipole_e_Å": -0.73, "other_bonds_since_the_reactants": "N10–Ga127 formed"}, {"state": "the leaving gas", "is": "a molecule of HCl", "lengths_Å": {"Cl128–H125": 1.28}, "stiff_vibrations_per_cm": [2968], "bonded_neighbours_Å": {"H125": "Cl128 1.28", "Cl128": "H125 1.28"}, "bader_charges_e": {"H125": 0.29, "Cl128": -0.29}, "homo_lumo_gap_eV": {"r²SCAN+rVV10": 7.77, "HSE06-D3(BJ)": 8.29}}]}, "structures": {"about": "Positions in Å of the reacting groups and the atoms that hold them, with the vacuum along +z. The slab is periodic in its plane, so two bonded atoms may be printed a cell apart. The minima and saddles are r²SCAN+rVV10's.", "the surface before the step": "N5 1.83 3.18 16.64; N10 1.83 6.35 16.69; Ga15 0.95 1.52 16.06; Ga18 3.67 3.18 16.01; Ga19 0.95 4.83 16.05; H125 1.85 3.18 17.66", "the surface after the step": "N5 1.84 3.34 16.76; N10 1.84 6.20 16.74; Ga15 0.99 1.62 16.20; Ga18 3.64 3.19 16.03; Ga19 0.87 4.74 15.82; Ga127 1.91 4.77 18.18; Cl129 0.17 4.82 19.52; Cl130 3.60 4.84 19.57"}, "run_times": ["relaxations with the learned potential PET-MAD and D3(BJ) (126 atoms): 21 s on 8 vCPUs (Intel Xeon).", "search for the step's paths with the learned potential PET-MAD and D3(BJ), 2 runs (130 atoms): 2,809 to 11,037 s each on 16 vCPUs (AMD EPYC).", "search for the lowest product with the learned potential PET-MAD and D3(BJ) (130 atoms): 233 s on 16 vCPUs (AMD EPYC).", "r²SCAN+rVV10 relaxation in our DFT code, with the learned potential PET-MAD choosing the steps, 2 runs (126 to 128 atoms): 48 to 78 s each on 16 vCPUs (AMD EPYC).", "r²SCAN+rVV10 single point in our DFT code, with a search for lower electronic states, 2 runs (126 to 128 atoms): 245 to 357 s each on 16 vCPUs (AMD EPYC 9755, Intel Xeon).", "r²SCAN+rVV10 relaxation of a molecule in our DFT code, with the learned potential PET-MAD choosing the steps, 2 runs (2 to 4 atoms): 15 to 22 s each on 8 vCPUs (AMD EPYC, Intel Xeon).", "r²SCAN+rVV10 single point of a molecule in our DFT code, with a search for lower electronic states, 2 runs (2 to 4 atoms): 17 to 27 s each on 8 vCPUs (AMD EPYC, Intel Xeon).", "rev-vdW-DF2 single point of a molecule in our DFT code, with a search for lower electronic states, 2 runs (2 to 4 atoms): 13 to 33 s each on 8 vCPUs (AMD EPYC, Intel Xeon).", "RPBE single point of a molecule in our DFT code, with a search for lower electronic states, 2 runs (2 to 4 atoms): 8 to 18 s each on 8 vCPUs (AMD EPYC, Intel Xeon).", "HSE06-D3(BJ) single point of a molecule in our DFT code, with a search for lower electronic states, 2 runs (2 to 4 atoms): 13 to 15 s each on 8 vCPUs (AMD EPYC, AMD EPYC 9755).", "ωB97M-V single point of a molecule in our DFT code, with a search for lower electronic states, 2 runs (2 to 4 atoms): 29 to 44 s each on 8 vCPUs (AMD EPYC, AMD EPYC 9755).", "rev-vdW-DF2 single point in our DFT code, with a search for lower electronic states, 2 runs (126 to 128 atoms): 113 to 146 s each on 16 vCPUs (AMD EPYC).", "RPBE single point in our DFT code, with a search for lower electronic states, 2 runs (126 to 128 atoms): 65 to 114 s each on 16 vCPUs (AMD EPYC, AMD EPYC 9755).", "HSE06-D3(BJ) single point in our DFT code, with a search for lower electronic states (126 atoms): 1,635 s on 16 vCPUs (AMD EPYC 9755).", "ωB97M-V single point in our DFT code, with a search for lower electronic states (126 atoms): 2,800 s on 16 vCPUs (Intel Xeon).", "HSE06-D3(BJ) single point in our DFT code, with a search for lower electronic states (128 atoms): 25 s on one H100.", "ωB97M-V single point in our DFT code, with a search for lower electronic states (128 atoms): 62 s on one H100.", "r²SCAN+rVV10 force constants by finite differences in our DFT code, 2 runs (126 to 128 atoms): 669 to 944 s each on 16 vCPUs (AMD EPYC 9755, Intel Xeon).", "r²SCAN+rVV10 force constants by finite differences in our DFT code, 2 runs (2 to 4 atoms): 36 to 50 s each on 8 vCPUs (AMD EPYC, AMD EPYC 9755)."]}